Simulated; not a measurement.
{"capacitor": "A film of polar (Pca2₁) Hf₀.₅Zr₀.₅O₂ (001), 8 cation planes thick, at the polar bulk's lattice, between W(110) electrodes, with Al in place of all the outermost cations and 1/2 O removed for each outermost cation at the top face", "model": "It's a periodic stack at 0 K, which starts as one domain with abrupt, coherent interfaces, though the search may move their outermost anions. One slab of the electrode joins the film's top to the next image's bottom, which shorts the capacitor. The cell's area is 79.2 Å², each plane has 6 of the film's cations, and the electrodes are strained onto it. The alloy is one ordered arrangement, with the same composition in every layer, so its gap can differ from a random alloy's. Unless a change is named, the film starts stoichiometric, with each face ending in half of a plane of O, one for each outermost cation. Polarisation is counted from the cubic fluorite's, with every O kept between its two planes of cations.", "method": "Plane-wave PAW DFT in VASP 6.6.1 at 520 eV, with 2 irreducible k-points, Gaussian smearing of 0.15 eV and no spin. For each face the learned potential PET-MAD proposed structures, from a basin-hopping search of the registry and the outermost atoms' places, at one orientation of the electrode. Where it found several low ones, they were ranked by three DFT steps each, in a film of 6 cation planes whose middle was held as in the bulk. The whole stack's atoms and its third cell vector were then relaxed in r²SCAN+rVV10, with PET-MAD proposing the steps. Every other method is a single point on that structure. A barrier is the distance from the Fermi level to the film's band edge, extrapolated to its outermost cations along the straight line of the electrostatic potential at its middle's atoms, whose slope is the field. In a polar (001) fluorite that line is fitted with a tail from each face, which falls to 31% a plane, so its field is the one that the middle would have without the faces' distortions. r²SCAN+rVV10's edges are those of a crystal that repeats the film's middle, on a Γ-centred mesh and without spin–orbit coupling. Each other method's edges are those, moved by its difference from r²SCAN+rVV10 in the bulk. r²SCAN+rVV10, PBEsol, LDA and RPBE, whose gaps are too small, are each self-consistent in the whole stack, as is TASK, whose gap is wider. The values with HSE06's edges keep r²SCAN+rVV10's potential and Fermi level in the stack. The polarisation is the Berry phase of the crystal that repeats the middle, and the displacement field adds the electrons' response to the film's field, by PBEsol's optical permittivity. A layer's offset is null where it lacks a fifth or more of the bulk's anions. A contact is a pair within 1.2 times the sum of its covalent radii, and isn't a bond where anions lie between two metals.", "known_errors": "These ideal interfaces miss our marks against measured ones, which are rough, oxidised and full of defects. Our 52 barriers with HSE06's edges are a mean of 0.6 eV (28%) off, counting three that we couldn't calculate as wholly wrong, and their changes between electrodes 0.47 eV (94%), with 71% of signs right. In GaN the Fermi level always came out too near the valence band, by up to 1.2 eV. In our own tests, HSE06 in the whole stack differed from its edges alone by a mean of 0.15 eV, and by up to 0.7 (25%). An electrode twice as thick moved two stacks' barriers by up to 0.07 eV (3%), and Quantum ESPRESSO matched VASP's PBEsol barriers to a mean of 0.01 eV (under 1%). The barriers' changes on switching also miss our mark. Eight are a mean of 0.7 eV (130%) from measured ones, which is worse than guessing no change. SrRuO₃'s screening length on BaTiO₃ is 2.1 and 3.4 times two measured ones. An electrode twice as thick moved two stacks' changes by 0.05 eV (14 and 10%). The four built-in voltages that we checked against measurements were a mean of 1.3 V (about 190%) off, and two had the wrong sign. These energies have no measured values to be checked against. Faces of nearly the same energy can have very different barriers, and the search can miss a lower one. Between HfO₂, Hf₀.₅Zr₀.₅O₂ and ZrO₂ on one electrode, beyond the usual shift between those films, 30% of the barriers differed by over 0.25 eV (14% of their mean), and the worst by 2.5 eV, which can reverse the change on switching. So such a difference may come from the face that was found, and not from the film or electrode.", "numerical_checks": {"polarised_upwards": "The relaxation took 8 DFT points, and left a largest force of 0.035 eV/Å. With the faces' tails fitted, r²SCAN+rVV10's voltage across the film, as the top's barrier less the bottom's, is 0.10 V, where a plain line gives -0.14. A single point with spin ended with no moment over 0.05 µB. A finer k-mesh moves PBEsol's barriers by up to 0.025 eV (0.6% of its gap), and the voltage across the film from 0.131 to 0.132 V (by 1%).", "polarised_downwards": "The relaxation took 7 DFT points, and left a largest force of 0.033 eV/Å. With the faces' tails fitted, r²SCAN+rVV10's voltage across the film, as the top's barrier less the bottom's, is 0.40 V, where a plain line gives 0.42. A single point with spin ended with no moment over 0.05 µB. A finer k-mesh moves PBEsol's barriers by up to 0.008 eV (0.2% of its gap), and the voltage across the film from 0.384 to 0.381 V (by 1%)."}, "the_film's_bulk": {"lattice": "stress-free", "atoms_in_its_cell": 12, "that_cell's_r²SCAN+rVV10_edges_A": [5.245, 5.035, 5.057], "angles_deg": [90.0, 90.0, 90.0], "gaps_eV": {"r²SCAN+rVV10": 4.59, "PBEsol": 4.03, "LDA": 3.97, "RPBE": 4.14, "TASK": 5.33, "HSE06": 5.75}, "the_polar_phase's_r²SCAN+rVV10_polarisation_across_the_film_uC_per_cm2": 54.7, "its_PBEsol_optical_permittivity": 5.22}, "the_electrodes": {"crystal": "bcc W", "face": "W(110)", "r²SCAN+rVV10_bulk_a_b_c_A": [3.153, 3.153, 3.153], "principal_strains_to_fit_the_film_percent": [2.1, 0.3], "atomic_planes": 5, "atoms_in_its_first_plane": {"W": 11}}, "on_switching": {"about": "Each polarity has its own lowest interfaces, so these include any change in their bonding or registry, which a real electrode may not follow. The effective screening length is ε₀ times the barrier's change over the displacement field's, and is negative where that bonding outweighs the imperfect screening.", "the_bottom_electrode": {"electron_barrier_with_the_polarisation_pointing_away_less_towards_it_eV": {"r²SCAN+rVV10": -0.54, "PBEsol": -0.49, "LDA": -0.48, "RPBE": -0.5, "TASK": -0.59, "the_methods_agree_in_sign": "yes", "PBEsol_on_a_finer_k-mesh": -0.48}, "r²SCAN+rVV10_effective_screening_length_A": -0.045}, "the_top_electrode": {"electron_barrier_with_the_polarisation_pointing_away_less_towards_it_eV": {"r²SCAN+rVV10": 0.83, "PBEsol": 0.75, "LDA": 0.73, "RPBE": 0.74, "TASK": 0.98, "the_methods_agree_in_sign": "yes", "PBEsol_on_a_finer_k-mesh": 0.73}, "r²SCAN+rVV10_effective_screening_length_A": 0.07}, "built-in_voltage_as_the_top's_electron_barrier_less_the_bottom's_interpolated_to_no_displacement_field_V": {"r²SCAN+rVV10": 0.26, "PBEsol": 0.26, "LDA": 0.24, "RPBE": 0.27, "TASK": 0.26, "the_methods_agree_in_sign": "yes"}, "mean_of_the_two_electron_barriers_upwards_less_downwards_eV": {"r²SCAN+rVV10": -0.69, "PBEsol": -0.62, "LDA": -0.61, "RPBE": -0.62, "TASK": -0.79, "the_methods_agree_in_sign": "yes"}, "energy_polarised_upwards_less_downwards_J_per_m2": {"r²SCAN+rVV10": -0.42, "PBEsol": -0.4, "LDA": -0.44, "RPBE": -0.24, "the_methods_agree_in_sign": "yes", "PBEsol_on_a_finer_k-mesh": -0.4}, "r²SCAN+rVV10_voltage_on_the_top_electrode_that_would_make_both_equally_stable_to_first_order_V": 0.4}, "what_the_change_does": {"about": "These are against the same capacitor with no change. The changed face was searched afresh, so they include any change in its reconstruction or registry, which can outweigh a small change's own effect.", "without_the_change": "It stays polar, with 107% of the bulk's polarisation across its middle.", "polarised_upwards": {"outcome": "It stays polar, with 101% of the bulk's polarisation across its middle.", "shift_of_the_top's_electron_barrier_eV": {"r²SCAN+rVV10": -0.42, "PBEsol": -0.34, "LDA": -0.36, "RPBE": -0.34, "TASK": -0.51, "the_methods_agree_in_sign": "yes"}}, "polarised_downwards": {"outcome": "It stays polar, with 93% of the bulk's polarisation across its middle.", "shift_of_the_top's_electron_barrier_eV": {"r²SCAN+rVV10": 0.89, "PBEsol": 0.85, "LDA": 0.81, "RPBE": 0.86, "TASK": 0.98, "the_methods_agree_in_sign": "yes"}}}, "polarised_upwards": {"outcome": "It stays polar, with 101% of the bulk's polarisation across its middle.", "between_the_outermost_cation_planes_A": 17.16, "barriers_at_the_bottom_and_top_eV": {"HSE06's edges on r²SCAN+rVV10's line-up": {"for_electrons": [1.94, 2.04], "for_holes": [3.83, 3.73]}, "r²SCAN+rVV10": {"for_electrons": [1.52, 1.62], "for_holes": [3.09, 2.99]}, "PBEsol": {"for_electrons": [1.27, 1.4], "for_holes": [2.78, 2.65]}, "LDA": {"for_electrons": [1.22, 1.32], "for_holes": [2.78, 2.67]}, "RPBE": {"for_electrons": [1.34, 1.48], "for_holes": [2.82, 2.68]}, "TASK": {"for_electrons": [1.83, 1.89], "for_holes": [3.51, 3.46]}, "PBEsol_on_a_finer_k-mesh": {"for_electrons": [1.29, 1.43], "for_holes": [2.75, 2.62]}}, "upward_field_in_the_film_MV_per_cm": {"r²SCAN+rVV10": 0.6, "PBEsol": 0.8, "LDA": 0.6, "RPBE": 0.8, "TASK": 0.3}, "r²SCAN+rVV10_in_the_middle": {"upward_polarisation_of_its_structure_at_no_field_uC_per_cm2": 55.0, "upward_displacement_field_uC_per_cm2": 55.3, "strain_across_the_film_percent": -0.1}, "r²SCAN+rVV10_cation_planes_from_the_bottom": {"height_A": [0.0, 2.5, 5.04, 7.57, 10.09, 12.61, 15.12, 17.16], "cations'_offset_above_their_layer's_anions_A": [null, 0.28, 0.29, 0.29, 0.3, 0.3, 0.31, null], "that_offset_in_the_bulk_A": [0.29, 0.29, 0.29, 0.29, 0.29, 0.29, 0.29, 0.29], "states_at_the_Fermi_level_per_eV_and_cation": [0.1, 0.0062, 0.00033, 3e-05, 8.1e-05, 0.0011, 0.011, 0.036], "nearest_phase_of_each_pair_of_neighbouring_layers": ["polar upwards", "polar upwards", "polar upwards", "polar upwards", "polar upwards", "polar upwards", "polar upwards, but distorted"], "cations'_mean_Bader_charge_e": [2.44, 2.67, 2.67, 2.67, 2.67, 2.67, 2.67, 2.13]}, "r²SCAN+rVV10_interfaces": {"bottom": {"outermost_cations_to_the_electrode's_first_plane_A": 2.79, "that_plane's_buckling_A": 0.22, "outermost_non-metals'_heights_beyond_those_cations_A": {"O": [1.13, 1.19, 1.21, 1.37, 1.38, 1.48]}, "contacts_from_the_film_to_the_electrode": [{"pair": "O–W", "per_nm2": 18.9, "shortest_and_mean_A": [2.07, 2.18]}, {"pair": "Zr–W", "per_nm2": 13.9, "shortest_and_mean_A": [2.94, 3.41]}, {"pair": "Hf–W", "per_nm2": 15.1, "shortest_and_mean_A": [2.94, 3.51]}], "Bader_charge_of_the_electrode's_nearer_half_e_per_nm2": 3.24, "outermost_non-metals'_mean_Bader_charges_e": {"O": -1.26}, "search": "PET-MAD relaxed 192 structures, and DFT tried 4. In J/m² over the chosen one they had 0.00, 0.04, 0.20, 0.16 in r²SCAN+rVV10, roughly, and 0.00, 0.04, 0.13, 0.14 on PET-MAD."}, "top": {"outermost_cations_to_the_electrode's_first_plane_A": 2.51, "that_plane's_buckling_A": 0.32, "outermost_non-metals'_heights_beyond_those_cations_A": {"O": [0.26, 0.32, 1.45]}, "contacts_from_the_film_to_the_electrode": [{"pair": "O–W", "per_nm2": 6.3, "shortest_and_mean_A": [2.03, 2.1]}, {"pair": "Al–W", "per_nm2": 20.2, "shortest_and_mean_A": [2.58, 3.03]}], "the_film_is_reconstructed_here": "Its atoms under the outermost cations lie up to 0.7 Å from the bulk's sites.", "Bader_charge_of_the_electrode's_nearer_half_e_per_nm2": -0.64, "outermost_non-metals'_mean_Bader_charges_e": {"O": -1.41}, "search": "PET-MAD relaxed 192 structures, and DFT tried 4. In J/m² over the chosen one they had 0.01, 0.07, 0.10, 0.00 in r²SCAN+rVV10, roughly, and -0.05, -0.01, -0.00, 0.00 on PET-MAD."}}, "r²SCAN+rVV10_structure": {"formula": "O93Hf21Zr21Al6W55", "cell_A": [[5.245, 0.0, 0.0], [0.005, 15.105, 0.0], [0.084, -2.469, 31.253]], "only_these_atoms_are_printed": "those from 0.7 Å inside the outermost cations' planes to 3.7 Å outside", "atoms_x_y_z_A": "W 3.44 3.04 -2.91; W 2.15 11.34 -2.91; W 0.69 4.56 -2.90; W 3.92 0.48 -2.85; W 4.98 10.03 -2.84; W 1.56 14.23 -2.74; W 2.49 8.50 -2.74; W 1.02 1.76 -2.73; W 3.02 5.80 -2.70; W 4.44 12.67 -2.69; W 0.06 7.12 -2.69; O 1.39 9.98 -1.48; O 4.23 8.71 -1.38; O 3.38 14.19 -1.37; O 0.70 3.33 -1.21; O 3.31 4.22 -1.19; O 0.60 13.36 -1.13; Zr 2.45 12.65 -0.05; Hf 5.06 4.90 -0.04; Zr 2.42 2.59 -0.03; Hf 5.09 15.03 -0.01; Zr 2.56 7.52 0.03; Hf 5.13 10.01 0.10; O 0.79 6.60 0.63; O 3.41 10.99 0.67; O 3.40 0.93 0.69; O 3.92 3.59 16.51; Al 0.23 12.41 16.96; Al 2.87 10.16 17.05; Al 0.18 7.90 17.22; Al 2.81 14.78 17.23; Al 2.70 4.87 17.25; Al 0.12 2.75 17.26; O 1.90 11.65 17.42; O 4.55 10.88 17.48; O 0.36 13.09 18.61; W 4.46 10.14 19.49; W 1.74 11.67 19.52; W 0.26 4.79 19.65; W 2.68 6.13 19.67; W 3.52 0.73 19.69; W 3.13 3.42 19.70; W 0.69 2.06 19.71; W 2.18 8.90 19.71; W 5.02 7.52 19.74; W 1.21 14.55 19.75; W 3.97 13.00 19.81"}}, "polarised_downwards": {"outcome": "It stays polar, with 93% of the bulk's polarisation across its middle.", "between_the_outermost_cation_planes_A": 17.36, "barriers_at_the_bottom_and_top_eV": {"HSE06's edges on r²SCAN+rVV10's line-up": {"for_electrons": [2.48, 2.88], "for_holes": [3.31, 2.92]}, "r²SCAN+rVV10": {"for_electrons": [2.06, 2.45], "for_holes": [2.58, 2.18]}, "PBEsol": {"for_electrons": [1.76, 2.15], "for_holes": [2.31, 1.92]}, "LDA": {"for_electrons": [1.7, 2.06], "for_holes": [2.32, 1.96]}, "RPBE": {"for_electrons": [1.84, 2.23], "for_holes": [2.35, 1.96]}, "TASK": {"for_electrons": [2.42, 2.87], "for_holes": [2.94, 2.5]}, "PBEsol_on_a_finer_k-mesh": {"for_electrons": [1.77, 2.15], "for_holes": [2.3, 1.92]}}, "upward_field_in_the_film_MV_per_cm": {"r²SCAN+rVV10": 2.3, "PBEsol": 2.2, "LDA": 2.1, "RPBE": 2.2, "TASK": 2.5}, "r²SCAN+rVV10_in_the_middle": {"upward_polarisation_of_its_structure_at_no_field_uC_per_cm2": -50.8, "upward_displacement_field_uC_per_cm2": -49.8, "strain_across_the_film_percent": 0.0}, "r²SCAN+rVV10_cation_planes_from_the_bottom": {"height_A": [0.0, 2.49, 5.01, 7.54, 10.07, 12.6, 15.13, 17.36], "cations'_offset_above_their_layer's_anions_A": [null, -0.28, -0.28, -0.28, -0.27, -0.26, -0.29, null], "that_offset_in_the_bulk_A": [-0.29, -0.29, -0.29, -0.29, -0.29, -0.29, -0.29, -0.29], "states_at_the_Fermi_level_per_eV_and_cation": [0.23, 0.0093, 0.00066, 5.3e-05, 3.2e-05, 0.0004, 0.0052, 0.013], "nearest_phase_of_each_pair_of_neighbouring_layers": ["polar downwards", "polar downwards", "polar downwards", "polar downwards", "polar downwards", "polar downwards", "polar downwards, but distorted"], "cations'_mean_Bader_charge_e": [2.31, 2.66, 2.67, 2.67, 2.67, 2.67, 2.66, 2.34]}, "r²SCAN+rVV10_interfaces": {"bottom": {"outermost_cations_to_the_electrode's_first_plane_A": 2.58, "that_plane's_buckling_A": 0.33, "outermost_non-metals'_heights_beyond_those_cations_A": {"O": [0.35, 0.39, 0.46, 0.49, 0.55, 0.93]}, "contacts_from_the_film_to_the_electrode": [{"pair": "O–W", "per_nm2": 8.8, "shortest_and_mean_A": [2.01, 2.08]}, {"pair": "Zr–W", "per_nm2": 15.1, "shortest_and_mean_A": [2.84, 3.28]}, {"pair": "Hf–W", "per_nm2": 13.9, "shortest_and_mean_A": [2.88, 3.26]}], "Bader_charge_of_the_electrode's_nearer_half_e_per_nm2": 0.06, "outermost_non-metals'_mean_Bader_charges_e": {"O": -1.26}, "search": "PET-MAD relaxed 192 structures, and DFT tried 4. In J/m² over the chosen one they had 0.00, 0.08, 0.11, 0.12 in r²SCAN+rVV10, roughly, and 0.00, 0.07, 0.09, 0.11 on PET-MAD."}, "top": {"outermost_cations_to_the_electrode's_first_plane_A": 2.72, "that_plane's_buckling_A": 0.39, "outermost_non-metals'_heights_beyond_those_cations_A": {"O": [1.42, 1.46, 1.53]}, "contacts_from_the_film_to_the_electrode": [{"pair": "O–W", "per_nm2": 12.6, "shortest_and_mean_A": [2.03, 2.14]}, {"pair": "Al–W", "per_nm2": 12.6, "shortest_and_mean_A": [2.8, 2.99]}], "the_film_is_reconstructed_here": "Its atoms under the outermost cations lie up to 0.9 Å from the bulk's sites.", "Bader_charge_of_the_electrode's_nearer_half_e_per_nm2": 2.11, "outermost_non-metals'_mean_Bader_charges_e": {"O": -1.31}, "search": "PET-MAD relaxed 192 structures, and DFT tried 4. In J/m² over the chosen one they had 0.04, 0.06, 0.00, 0.12 in r²SCAN+rVV10, roughly, and -0.04, -0.01, 0.00, 0.04 on PET-MAD."}}, "r²SCAN+rVV10_structure": {"formula": "O93Al6Hf21Zr21W55", "cell_A": [[5.245, 0.0, 0.0], [0.005, 15.105, 0.0], [-1.562, -3.061, 31.459]], "only_these_atoms_are_printed": "those from 0.7 Å inside the outermost cations' planes to 3.7 Å outside", "atoms_x_y_z_A": "W 4.97 6.87 -2.77; W 2.64 5.53 -2.76; W 1.59 11.03 -2.63; W 0.77 1.41 -2.62; W 1.17 13.76 -2.60; W 3.69 0.05 -2.60; W 3.90 12.37 -2.59; W 2.04 8.22 -2.50; W 4.51 9.67 -2.46; W 0.34 4.23 -2.45; W 3.10 2.74 -2.43; O 3.77 13.78 -0.93; O 1.13 13.84 -0.55; O 1.89 8.22 -0.49; O 4.47 9.37 -0.46; O 0.48 4.22 -0.39; O 3.11 2.97 -0.35; Zr 2.40 0.19 -0.08; Hf 5.05 2.35 -0.01; Zr 2.54 10.09 0.00; Zr 2.47 4.90 0.01; Hf 5.10 12.43 0.03; Hf 5.21 7.53 0.05; O 1.62 14.04 16.80; O 1.88 3.83 16.80; Al 2.85 2.37 16.97; O 4.88 8.51 16.99; O 2.28 9.12 17.18; Al 0.19 0.11 17.19; Al 0.31 4.48 17.20; Al 2.79 12.91 17.53; Al 3.36 7.78 17.63; Al 0.67 9.78 17.65; O 4.38 13.82 17.81; O 2.89 2.34 18.78; O 0.36 0.91 18.82; O 0.02 3.94 18.90; W 4.30 13.32 19.85; W 2.47 9.31 20.05; W 0.08 7.95 20.07; W 1.14 2.42 20.08; W 3.82 0.92 20.08; W 1.98 12.07 20.08; W 4.85 10.70 20.10; W 3.49 3.86 20.12; W 1.47 14.72 20.13; W 2.97 6.60 20.14; W 0.65 5.32 20.23"}}, "run_times": ["r²SCAN+rVV10 relaxation of the film's bulk crystal in VASP (12 atoms): 974 s on 32 vCPUs (AMD EPYC).", "r²SCAN+rVV10, PBEsol, LDA, RPBE, TASK band edges of the film's bulk crystal in VASP (12 atoms): 110 s on 32 vCPUs (AMD EPYC).", "HSE06 band edges of the film's bulk crystal in VASP (12 atoms): 2,856 s on 32 vCPUs (AMD EPYC).", "r²SCAN+rVV10 Berry phases and PBEsol optical permittivity of the film's bulk crystal in VASP (12 atoms): 1,084 s on 32 vCPUs (AMD EPYC).", "r²SCAN+rVV10 relaxation of an electrode's bulk crystal in VASP (2 atoms): 181 s on 16 vCPUs (AMD EPYC).", "search for an interface's structure with the learned potential PET-MAD, 4 runs (124 to 127 atoms): 578 to 798 s each on 32 vCPUs (AMD EPYC, Intel Xeon).", "first relaxation of a capacitor with the learned potential PET-MAD, 18 runs (160 to 199 atoms): 19 to 67 s each on 8 vCPUs (AMD EPYC).", "r²SCAN+rVV10 relaxation of a capacitor in VASP, with steps from PET-MAD, 18 runs (160 to 199 atoms): 1,349 to 12,756 s each on 32 vCPUs (AMD EPYC, Intel Xeon).", "r²SCAN+rVV10 single point of a capacitor in VASP, with Bader charges by critic2, 3 runs (196 to 199 atoms): 1,523 to 2,313 s each on 32 vCPUs (AMD EPYC).", "PBEsol, LDA, RPBE single points of a capacitor in VASP, 3 runs (196 to 199 atoms): 1,460 to 1,833 s each on 32 vCPUs (AMD EPYC, Intel Xeon).", "PBEsol single point of a capacitor in VASP, 3 runs (196 to 199 atoms): 1,348 to 2,415 s each on 32 vCPUs (AMD EPYC, Intel Xeon).", "r²SCAN+rVV10 single point of a capacitor with spin in VASP, 3 runs (196 to 199 atoms): 2,469 to 3,345 s each on 32 vCPUs (AMD EPYC).", "TASK single point of a capacitor in VASP, 3 runs (196 to 199 atoms): 1,035 to 2,053 s each on 32 vCPUs (AMD EPYC, Intel Xeon).", "r²SCAN+rVV10 band edges and Berry phase of a crystal that repeats the film's middle in VASP, 3 runs (12 atoms): 78 to 86 s each on 32 vCPUs (AMD EPYC).", "tighter r²SCAN+rVV10 single point of a capacitor with spin in VASP (199 atoms): 4,264 s on 32 vCPUs (AMD EPYC)."]}